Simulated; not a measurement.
{"material": "amorphous Hf₀.₇Ta₀.₃O₁.₃₁N₀.₅₆ on monolayer MoS₂", "family": "amorphous insulators on monolayer channels", "design": {"channel": "MoS2", "host": "Hf", "guest": "Ta", "share": 0.3, "nitrogen": 0.3}, "what": "one cell of amorphous Hf₀.₇Ta₀.₃O₁.₃₁N₀.₅₆", "formula": "Hf26Ta11N21O48", "method": "Quenched from the melt with the learned potential PET-MAD, which also gave the vibrations, and relaxed with its cell in r²SCAN (our DFT code). The gap with vibrations is from one snapshot, so its difference from the gap at rest is noisy. A gap is at Γ. It passes over one filled level for every 20 anions, and up to as many empty ones that are spread over fewer than ten atoms. The optical permittivity is from r²SCAN in VASP.", "check_against_measurements": {"summary": "This method failed its check, against 20 barriers for holes by photoemission on MoS₂ and WS₂ of one or more layers. A change of insulator was 1.31 eV off (root mean square), where 0.5 was allowed and predicting no change gives 1.28. The values were 1.0 eV off, and the worst, one each of TiO₂ and ZnO, 2.5 eV. Three changes of channel on silica were 0.95 eV off, against 0.57. Six conduction edges by internal photoemission were from 0.4 eV too low to 1.4 eV too high. These figures are from before hydrogen was tethered to the anions in the melt. The channel's gap, which the barrier for electrons subtracts, is unchecked, as are the density, the permittivity and the bonds.", "properties": {}}, "caveats": ["By our own rule, a cell is partly crystallised if its cations' strongest Bragg peak is over half a perfect crystal's. Glassy ones have 0.15 to 0.4 of it, and some lie between.", "The hybrid's gaps of these glasses can miss those of real films by about 2 eV either way. Silica's is 9.9 eV against a measured 8.9 (Afanas'ev and Stesmans, 2000)."], "quench_ps": 14.1, "partly_crystallised": false, "density_g_cm3": 9.532, "optical_permittivity_zz": 5.5, "gap_ev": {"r2scan": 2.905, "hse06": 3.706, "dielectric_dependent_pbe0": 3.931, "dielectric_dependent_pbe0_with_vibrations": 3.972}, "cations": {"Hf": {"anions_around": 6.423, "median_bond_angstrom": 2.148}, "Ta": {"anions_around": 5.818, "median_bond_angstrom": 2.025}}, "largest_force_left_ev_angstrom": 0.053, "structure_from_learned_potential": {"lattice_angstrom": [[11.004, 0.0, 0.0], [0.0, 11.004, 0.0], [0.0, 0.0, 11.004]], "sites_fractional": [["Ta", 0.9614, 0.3152, 0.7805], ["Ta", 0.9558, 0.6041, 0.9115], ["Hf", 0.0298, 0.801, 0.5], ["O", 0.8656, 0.4783, 0.4746], ["N", 0.2455, 0.2064, 0.6642], ["Ta", 0.2811, 0.3781, 0.6387], ["O", 0.5595, 0.3254, 0.8981], ["Hf", 0.563, 0.7256, 0.8524], ["N", 0.6035, 0.8145, 0.0173], ["O", 0.8371, 0.595, 0.2497], ["O", 0.4118, 0.8889, 0.3932], ["Ta", 0.351, 0.1899, 0.2954], ["N", 0.2229, 0.2965, 0.228], ["Ta", 0.5647, 0.3116, 0.474], ["N", 0.7378, 0.7128, 0.5046], ["O", 0.2933, 0.9856, 0.656], ["O", 0.1394, 0.578, 0.8936], ["O", 0.9921, 0.6717, 0.0711], ["N", 0.6106, 0.602, 0.2674], ["Hf", 0.4283, 0.9213, 0.031], ["O", 0.072, 0.6313, 0.5728], ["Hf", 0.6352, 0.9938, 0.8414], ["N", 0.3188, 0.335, 0.9397], ["N", 0.4557, 0.3378, 0.6146], ["O", 0.3735, 0.5793, 0.2092], ["Ta", 0.666, 0.8371, 0.6049], ["Hf", 0.366, 0.8291, 0.5654], ["Hf", 0.8341, 0.0961, 0.5385], ["O", 0.9452, 0.7983, 0.3536], ["Hf", 0.433, 0.4788, 0.8932], ["Hf", 0.0673, 0.1756, 0.289], ["N", 0.5771, 0.5407, 0.7789], ["N", 0.5669, 0.0591, 0.0108], ["N", 0.3219, 0.0679, 0.9283], ["N", 0.9763, 0.9567, 0.5901], ["O", 0.399, 0.6631, 0.4657], ["Hf", 0.5693, 0.9985, 0.386], ["O", 0.0727, 0.1809, 0.1001], ["O", 0.0733, 0.2407, 0.8843], ["Hf", 0.906, 0.8998, 0.7658], ["Hf", 0.9636, 0.0954, 0.9788], ["O", 0.4647, 0.8881, 0.8417], ["N", 0.9524, 0.2069, 0.6484], ["O", 0.8931, 0.1355, 0.3674], ["Hf", 0.1187, 0.1209, 0.569], ["Hf", 0.9827, 0.5076, 0.1859], ["O", 0.7226, 0.9555, 0.4668], ["Hf", 0.1567, 0.3354, 0.0365], ["O", 0.747, 0.0058, 0.6828], ["N", 0.2269, 0.1066, 0.3936], ["Hf", 0.2483, 0.9171, 0.2885], ["O", 0.6022, 0.4963, 0.5054], ["O", 0.3675, 0.0458, 0.1979], ["O", 0.0724, 0.9972, 0.8186], ["O", 0.8776, 0.4767, 0.8039], ["Ta", 0.4484, 0.2032, 0.9615], ["Hf", 0.7879, 0.2409, 0.2338], ["O", 0.8153, 0.9951, 0.9041], ["O", 0.095, 0.4321, 0.6911], ["O", 0.0689, 0.2665, 0.4593], ["N", 0.4712, 0.1591, 0.4384], ["O", 0.8356, 0.104, 0.1145], ["O", 0.9505, 0.3336, 0.2432], ["Hf", 0.2634, 0.464, 0.3017], ["N", 0.3282, 0.5388, 0.7212], ["Hf", 0.042, 0.4448, 0.4999], ["Hf", 0.9911, 0.838, 0.1785], ["N", 0.2423, 0.433, 0.4871], ["O", 0.3917, 0.6482, 0.945], ["O", 0.6926, 0.2196, 0.5366], ["O", 0.597, 0.8689, 0.2558], ["O", 0.1751, 0.5079, 0.1278], ["Hf", 0.7213, 0.414, 0.9307], ["O", 0.6545, 0.1021, 0.2605], ["Hf", 0.7029, 0.6836, 0.1187], ["Hf", 0.6949, 0.9749, 0.125], ["O", 0.7835, 0.598, 0.9751], ["Hf", 0.2603, 0.6801, 0.0786], ["N", 0.5143, 0.7379, 0.6537], ["Hf", 0.5651, 0.4212, 0.1856], ["O", 0.1997, 0.8422, 0.4584], ["N", 0.7236, 0.3568, 0.1034], ["O", 0.8096, 0.8293, 0.1433], ["Ta", 0.7392, 0.575, 0.406], ["O", 0.2488, 0.8359, 0.9581], ["O", 0.5186, 0.1277, 0.7812], ["Ta", 0.1588, 0.6279, 0.7286], ["O", 0.9904, 0.4359, 0.0115], ["O", 0.5172, 0.9584, 0.5805], ["O", 0.4661, 0.2615, 0.1286], ["N", 0.9871, 0.7261, 0.79], ["O", 0.1551, 0.7638, 0.2137], ["O", 0.24, 0.7767, 0.7102], ["N", 0.3681, 0.8088, 0.1673], ["Hf", 0.467, 0.72, 0.2993], ["O", 0.5677, 0.5225, 0.0288], ["O", 0.0851, 0.525, 0.3391], ["Hf", 0.4188, 0.1314, 0.631], ["O", 0.6745, 0.3596, 0.3342], ["O", 0.0147, 0.9379, 0.0314], ["N", 0.7174, 0.8073, 0.772], ["Ta", 0.2398, 0.9523, 0.8329], ["O", 0.4361, 0.3676, 0.3337], ["O", 0.8273, 0.2609, 0.8771], ["Ta", 0.492, 0.5635, 0.6305], ["O", 0.0795, 0.9882, 0.2567]]}, "structure_after_r2scan": {"lattice_angstrom": [[10.979, 0.061, 0.185], [0.061, 10.957, 0.073], [0.185, 0.073, 11.145]], "sites_fractional": [["Ta", 0.9615, 0.3142, 0.7788], ["Ta", 0.9552, 0.601, 0.9188], ["Hf", 0.0299, 0.8013, 0.4991], ["O", 0.8637, 0.4792, 0.4724], ["N", 0.244, 0.2065, 0.6579], ["Ta", 0.2827, 0.3792, 0.6333], ["O", 0.5601, 0.3235, 0.8915], ["Hf", 0.5707, 0.7222, 0.858], ["N", 0.6066, 0.8139, 0.0213], ["O", 0.8387, 0.601, 0.2543], ["O", 0.413, 0.8929, 0.3945], ["Ta", 0.3524, 0.1876, 0.2905], ["N", 0.2229, 0.2948, 0.2246], ["Ta", 0.5582, 0.3076, 0.466], ["N", 0.7191, 0.7068, 0.5022], ["O", 0.2959, 0.9847, 0.6649], ["O", 0.1313, 0.5575, 0.8827], ["O", 0.9864, 0.6742, 0.0712], ["N", 0.6119, 0.6003, 0.2618], ["Hf", 0.4271, 0.9222, 0.0333], ["O", 0.0676, 0.6312, 0.5713], ["Hf", 0.6367, 0.9947, 0.843], ["N", 0.3184, 0.3345, 0.9412], ["N", 0.4561, 0.3307, 0.6135], ["O", 0.375, 0.581, 0.2169], ["Ta", 0.6639, 0.8352, 0.6078], ["Hf", 0.3658, 0.8312, 0.5678], ["Hf", 0.8322, 0.0964, 0.5382], ["O", 0.9462, 0.8032, 0.3569], ["Hf", 0.4302, 0.4771, 0.8862], ["Hf", 0.0672, 0.1754, 0.2876], ["N", 0.5807, 0.5402, 0.7748], ["N", 0.5663, 0.0616, 0.0107], ["N", 0.3203, 0.0695, 0.927], ["N", 0.9774, 0.9567, 0.5917], ["O", 0.4106, 0.6684, 0.4736], ["Hf", 0.5734, 0.9973, 0.3889], ["O", 0.0686, 0.1838, 0.0993], ["O", 0.0749, 0.2461, 0.8827], ["Hf", 0.907, 0.9017, 0.7662], ["Hf", 0.967, 0.0971, 0.9776], ["O", 0.4741, 0.8884, 0.8499], ["N", 0.9498, 0.2082, 0.6468], ["O", 0.8921, 0.1358, 0.3667], ["Hf", 0.1182, 0.1222, 0.5675], ["Hf", 0.9846, 0.5111, 0.192], ["O", 0.7255, 0.9536, 0.4713], ["Hf", 0.1545, 0.3376, 0.0354], ["O", 0.7473, 0.0086, 0.6856], ["N", 0.2249, 0.1025, 0.3884], ["Hf", 0.2487, 0.9187, 0.2908], ["O", 0.5954, 0.4896, 0.5012], ["O", 0.3655, 0.0453, 0.1914], ["O", 0.0707, 0.9998, 0.8186], ["O", 0.8783, 0.4756, 0.8103], ["Ta", 0.4499, 0.2034, 0.9604], ["Hf", 0.7892, 0.2427, 0.2318], ["O", 0.817, 0.9929, 0.9065], ["O", 0.094, 0.4301, 0.6848], ["O", 0.0677, 0.2662, 0.4553], ["N", 0.4652, 0.1553, 0.4359], ["O", 0.8351, 0.1063, 0.1124], ["O", 0.9489, 0.3369, 0.2447], ["Hf", 0.2617, 0.4606, 0.2997], ["N", 0.3316, 0.5368, 0.7169], ["Hf", 0.0402, 0.4428, 0.5007], ["Hf", 0.993, 0.8427, 0.1813], ["N", 0.244, 0.4349, 0.4833], ["O", 0.3916, 0.6446, 0.9454], ["O", 0.6841, 0.2119, 0.5286], ["O", 0.6018, 0.8683, 0.2589], ["O", 0.1769, 0.5104, 0.1259], ["Hf", 0.7189, 0.4137, 0.9309], ["O", 0.6546, 0.1031, 0.2602], ["Hf", 0.7108, 0.6909, 0.1221], ["Hf", 0.695, 0.9805, 0.1235], ["O", 0.7772, 0.6015, 0.9735], ["Hf", 0.2694, 0.6809, 0.0865], ["N", 0.51, 0.7448, 0.6659], ["Hf", 0.5628, 0.4225, 0.1815], ["O", 0.2005, 0.842, 0.4588], ["N", 0.7228, 0.3568, 0.1022], ["O", 0.8133, 0.8372, 0.1445], ["Ta", 0.7332, 0.5688, 0.4041], ["O", 0.2562, 0.8357, 0.9639], ["O", 0.5195, 0.1263, 0.7811], ["Ta", 0.1481, 0.6296, 0.726], ["O", 0.9855, 0.4401, 0.0204], ["O", 0.5178, 0.9579, 0.5794], ["O", 0.4646, 0.2624, 0.1258], ["N", 0.993, 0.7251, 0.7939], ["O", 0.1546, 0.7636, 0.2123], ["O", 0.2376, 0.7733, 0.7084], ["N", 0.3719, 0.8088, 0.1728], ["Hf", 0.4713, 0.7216, 0.3032], ["O", 0.5616, 0.5128, 0.022], ["O", 0.0852, 0.5243, 0.3405], ["Hf", 0.4211, 0.1305, 0.634], ["O", 0.6745, 0.3613, 0.3313], ["O", 0.0228, 0.9417, 0.0342], ["N", 0.7235, 0.8037, 0.7693], ["Ta", 0.239, 0.9536, 0.8387], ["O", 0.4352, 0.3638, 0.3294], ["O", 0.8287, 0.2574, 0.8792], ["Ta", 0.4961, 0.5703, 0.6312], ["O", 0.0804, 0.9897, 0.2548]]}, "run_times": ["r²SCAN and HSE06 on the channel in our DFT code, 2 runs (3 to 12 atoms): 8 to 30 s each on 16 vCPUs (AMD EPYC, Intel Xeon).", "melt, quench and vibrations of the glass with PET-MAD, 6 runs (106 atoms): 1,118 to 2,559 s each on 4 vCPUs (AMD EPYC, Intel Xeon).", "r²SCAN relaxation of the glass in our DFT code, 6 runs (106 atoms): 169 to 480 s each on 16 vCPUs (AMD EPYC).", "levels of the glass in our DFT code, once with HSE06 and twice with dielectric-dependent PBE0, 6 runs (106 atoms): 411 to 628 s each on 16 vCPUs (AMD EPYC).", "melt and quench of the film with PET-MAD, 16 runs (126 atoms): 1,849 to 2,715 s each on 4 vCPUs (AMD EPYC).", "relaxation of the sheet on the film with PET-MAD and D3, 16 runs (162 atoms): 341 to 681 s each on 4 vCPUs (AMD EPYC, Intel Xeon).", "r²SCAN+rVV10 relaxation of the stack in our DFT code, 16 runs (162 atoms): 91 to 191 s each on 16 vCPUs (AMD EPYC)."]}